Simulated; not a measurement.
{"formula": "Mg3BiSb", "space_group": "P2_1/m", "property": "effective masses", "method": {"name": "r²SCAN+rVV10 without spin–orbit coupling or phonons, as the bare bands' conductivity masses, averaged over each edge's carriers at 300 K", "program": "The DFT code and BoltzTraP2 26.3.1"}, "notes": ["A carrier's mass is the harmonic mean over directions.", "The distance to the next band is the least at one k-point, among the states within 0.1 eV of the edge.", "Spin–orbit coupling on its heavy atoms can change the masses markedly.", "Coordinates of k are in the reciprocal axes of the conventional cell.", "The remaining notes are on the crystal's structure and ground state.", "The ground state's two gaps alone don't show whether spin–orbit coupling has inverted the bands.", "Without spin–orbit coupling, the gap in r²SCAN+rVV10 of a compound of Pb, Bi or Po can be far wider than the real one, as it is in PbTe and Bi₂Te₃.", "With spin–orbit coupling a gap in r²SCAN+rVV10 is usually too narrow, unless the bands are inverted, so it needn't be nearer the real one than the gap without."], "caution": "Some of these results are doubtful; see the notes after them.", "values": {"electron_mass_mₑ": 0.32, "electron_masses_by_direction_mₑ": {"along b": 0.14, "along a": 0.73, "normal to the ab plane": 1.5}, "electron_density_of_states_mass_mₑ": 0.5, "effective_density_of_conduction_states_at_300_K_per_cm3": 8.8e+18, "conduction_bottom_at": "Γ", "distance_to_the_next_conduction_band_eV": 0.43, "hole_mass_mₑ": 0.4, "hole_masses_by_direction_mₑ": {"along b": 0.17, "at 5° from a": 0.85, "at 5° from the normal to the ab plane": 3.2}, "hole_density_of_states_mass_mₑ": 0.73, "effective_density_of_valence_states_at_300_K_per_cm3": 1.5e+19, "valence_top_at": "zone-boundary point k = (0, 0, 0.5)", "distance_to_the_next_valence_band_eV": 0.29}, "structure": {"cell": {"a": 6.697, "b": 4.703, "c": 9.399, "beta": 92.25}, "sites": [["Mg", "2e", 0.0009, 0.25, 0.1502], ["Mg", "2e", 0.4782, 0.25, 0.622], ["Mg", "2e", 0.5141, 0.25, 0.139], ["Bi", "2e", 0.77, 0.25, 0.3965], ["Sb", "2e", 0.7499, 0.25, 0.8874]], "relaxed_in": "r²SCAN+rVV10", "starting_structure": "a calculated one from the Alexandria database"}, "ground_state": {"method": "r²SCAN+rVV10", "program": "dft", "energy_above_hull_meV_per_atom": 31, "magnetic_order": "none"}, "notes_on_the_results": {"notes": ["Spin–orbit coupling may invert these bands, which would make these masses false.", "With spin–orbit coupling the valence top is at Γ, so the holes' masses may differ from these.", "The remaining notes are on the crystal's structure and ground state.", "Another structure of this formula, one from the Materials Project in space group P3m1, lies 26 meV per atom below the crystal."], "on_the_method": {"known_error": "Spin–orbit coupling takes much of this crystal's gap, so these masses can be far off, which our tests don't cover."}}, "run_times": {"this_property": ["r²SCAN+rVV10 single point with band energies, 6 runs (10 atoms, 80 k-points): from 8 s (bands at 59 k-points) to 16 s (bands at 320 k-points) on 16 vCPUs (AMD EPYC), summing to 75 s.", "BoltzTraP2, band interpolation and Boltzmann transport (10 atoms, 6 bands, 635 irreducible k-points): 31 s on 4 vCPUs (AMD EPYC).", "Together these used 22 vCPU-minutes."]}}